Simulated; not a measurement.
{"formula": "YTiO3", "space_group": "Pnma", "property": "the phonon spectrum, its stability, and the vibrational entropy and zero-point energy", "method": {"name": "harmonic phonons, starting from the crystal as relaxed in r²SCAN+U (U = 1.4 eV on Ti)", "program": "dft", "settings": {"functional": "PBEsol"}, "run_in": "PBEsol", "as_run": ["The crystal was first relaxed again in that method, from 11.62 to 11.27 Å³ per atom. There it has lost its gap, so these are the phonons of another electronic state. Its largest moment there is 0.60 μB, where r²SCAN+U gave 0.68."], "by_quantity": ["standard entropy: PBEsol, harmonic, at 298 K, on the crystal relaxed again in that", "heat capacity: PBEsol, harmonic, at constant volume, at 298 K, on the crystal relaxed again in that", "highest phonon at Γ without LO–TO splitting: PBEsol, harmonic, on the crystal relaxed again in that"], "in_general": "Force constants come from frozen waves, after relaxing the crystal again if the functional is another, and the LO–TO splitting from Born charges. Anharmonicity is left out, so a structure that heat keeps stable can have imaginary modes. Soft modes depend strongly on the cell, and therefore on the functional. Nine in ten simple crystals' entropies lie within 6% of measured ones (76 tests; CRC Handbook; Robie and Hemingway, 1995). The DFT code gives the forces and Born charges. Our own scripts find the force constants and frequencies at the calculated wavevectors. phonopy interpolates between them, and the scripts sum over its modes."}, "notes": ["Dispersion: every mode's frequency in cm⁻¹ along three lines from Γ, in the reciprocal axes of the conventional cell, up to the wave that doubles the primitive cell. A point with * is interpolated."], "structure": {"cell": {"a": 5.725, "b": 7.613, "c": 5.332}, "sites": [["Y", "4c", 0.0749, 0.25, 0.4768], ["Ti", "4a", 0, 0, 0], ["O", "4c", 0.4553, 0.25, 0.625], ["O", "8d", 0.1894, 0.5585, 0.6903]], "relaxed_in": "r²SCAN+U (U = 1.4 eV on Ti)", "starting_structure": "a measured one from the Crystallography Open Database"}, "values": {"has_no_imaginary_phonon_by_PBEsol": true, "lowest_optical_phonon_at_Γ_(negative_if_imaginary)_by_PBEsol_in_cm⁻¹": 90, "highest_phonon_at_Γ_without_the_LO_shift_by_PBEsol_in_cm⁻¹": 540, "lowest_phonon_among_the_waves_that_double_the_cell_(negative_if_imaginary)_by_PBEsol_in_cm⁻¹": 73, "most_imaginary_phonon_(negative_or_0_if_there_is_none)_by_PBEsol_in_cm⁻¹": 0, "top_of_the_phonon_spectrum_by_PBEsol_in_cm⁻¹": 547, "mean_phonon_frequency_by_PBEsol_in_cm⁻¹": 323, "ratio_of_the_lowest_phonon_gap's_upper_edge_to_its_lower_(1_if_there_is_no_gap)_by_PBEsol": 1, "zero-point_energy_by_PBEsol_in_meV_per_atom": 60.1, "vibrational_entropy_at_298_K_by_PBEsol_in_J/(K·mol_of_atoms)": 19.5, "harmonic_heat_capacity_at_298_K_by_PBEsol_in_J/(K·mol_of_atoms)": 20.0}, "notes_on_the_results": {"notes": ["Harmonic phonons with PBEsol, by frozen waves at 8 distinct wavevectors, interpolated by phonopy from a superlattice that is at least 10 Å across. The crystal was first relaxed again in that method, from 11.62 to 11.27 Å³ per atom. There it has lost its gap, so these are the phonons of another electronic state. Its largest moment there is 0.60 μB, where r²SCAN+U gave 0.68. The electrons are smeared by 0.15 eV, which weakens any anomaly that comes from the Fermi surface.", "Structure in PBEsol: {\"group\": \"Pnma\", \"cell\": {\"a\": 5.649, \"b\": 7.576, \"c\": 5.265}, \"sites\": [[\"Y\", \"4c\", 0.073, 0.25, 0.4776], [\"Ti\", \"4a\", 0, 0, 0], [\"O\", \"4c\", 0.4548, 0.25, 0.6206], [\"O\", \"8d\", 0.198, 0.5573, 0.6898]]} Neighbours: Y has 8 O at 2.22 to 2.68 Å [1 more O at 3.22 Å]. Ti has 6 O (2 at 2.01, 2 at 2.02 and 2 at 2.03 Å) [TiO₆ octahedron, angles 87 to 93°]. O1 has 2 Ti at 2.01 Å (140° apart) and 2 Y at 2.22 and 2.28 Å. O2 has 2 Ti at 2.02 and 2.03 Å (145° apart) and 3 Y (1 at 2.29, 1 at 2.47 and 1 at 2.68 Å). The shortest Y–Ti distance is 3.07 Å, Y–Y 3.70 Å and Ti–Ti 3.79 Å.", "Stability: no mode is imaginary at the wavevectors that were calculated, and the interpolation finds none between them, though it can miss a weak instability to a uniform strain.", "At Γ the optical modes are at 90, 130, 135, 142, 144, 148, 155, 164, 166, 169, 187, 191, 204, 223, 227, 240, 252, 266, 272, 277, 286, 300, 304, 308, 310, 312, 321, 330, 337, 338, 339, 347, 352, 354, 357, 383, 398, 400, 419, 424, 432, 460, 466, 475, 475, 486, 486, 487, 489, 495, 509, 511, 511, 516, 521, 533 and 540 cm⁻¹. The whole spectrum's top is 547 cm⁻¹.", "On the zone's boundary, where a wave doubles the cell, the lowest mode at each point is 73 cm⁻¹ at q = (0, 1/2, 0), 91 cm⁻¹ at q = (0, 0, 1/2), 94 cm⁻¹ at q = (1/2, 0, 1/2), 94 cm⁻¹ at q = (0, 1/2, 1/2), 96 cm⁻¹ at q = (1/2, 1/2, 0), 97 cm⁻¹ at q = (1/2, 0, 0) and 105 cm⁻¹ at q = (1/2, 1/2, 1/2). The softest has 55% of its kinetic energy on Y, 25% on O and 21% on Ti, and moves the atoms mostly along c. Here q is in the reciprocal axes of the conventional cell.", "The spectrum has no gap wider than 6 cm⁻¹.", "The mean frequency is 323 cm⁻¹. By element it is 166 for Y, 290 for Ti and 387 for O. At 298 K the root-mean-square displacement along one axis, averaged over all directions, is 0.072 Å for Y, 0.061 Å for Ti and 0.079 Å for O.", "The zero-point energy is 60.1 meV per atom, and the vibrational free energy, with it, is 34 meV per atom at 298 K, −53 at 600 K and −226 at 1000 K. At 298 K the entropy is 19.5 and the heat capacity at constant volume 20.0 J/(K·mol of atoms), which is 80% of 3R. These leave out anharmonicity, thermal expansion, the electrons' part and the spins' part.", "Along (ζ, 0, 0), ζ = 0: 0 (×3), 90, 130, 135, 142, 144, 148, 155, 164, 166, 169, 187, 191, 204, 223, 227, 240, 252, 266, 272, 277, 286, 300, 304, 308, 310, 312, 321, 330, 337, 338, 339, 347, 352, 354, 357, 383, 398, 400, 419, 424, 432, 460, 466, 475, 475, 486, 486, 487, 489, 495, 509, 511, 511, 516, 521, 533, 540; ζ = 1/4*: 56, 61, 98, 106, 124, 125, 134, 139, 147, 151, 161, 166, 175, 185, 206, 210, 223, 226, 252, 259, 262, 274, 278, 283, 296, 298, 300, 302, 307, 316, 323, 331, 337, 339, 350, 358, 364, 380, 386, 391, 398, 408, 416, 442, 449, 468, 476, 476, 486, 491, 492, 494, 497, 512, 513, 517, 517, 522, 530, 537; ζ = 1/2: 97 (×2), 99 (×2), 131 (×2), 132 (×2), 155 (×2), 166 (×2), 167 (×2), 224 (×2), 240 (×2), 256 (×2), 272 (×2), 278 (×2), 288 (×2), 289 (×2), 301 (×2), 325 (×2), 333 (×2), 357 (×2), 385 (×2), 391 (×2), 399 (×2), 418 (×2), 474 (×2), 480 (×2), 481 (×2), 501 (×2), 506 (×2), 510 (×2), 524 (×2), 532 (×2).", "Along (0, ζ, 0), ζ = 0: as above; ζ = 1/4*: 39, 47, 76, 92, 125, 126, 127, 146, 152, 153, 159, 171, 185, 188, 192, 196, 222, 226, 245, 258 (×2), 269, 272, 277, 283, 305, 309, 311, 314, 325, 335, 335, 343, 343, 345, 360, 360, 370, 378, 391, 396, 422, 427, 432, 454, 464, 474, 479, 479, 480, 491, 492, 493, 507, 508, 515, 517, 526, 531, 541; ζ = 1/2: 73 (×2), 88 (×2), 120 (×2), 136 (×2), 148 (×2), 173 (×2), 176 (×2), 207 (×2), 217 (×2), 254 (×2), 266 (×2), 272 (×2), 284 (×2), 311 (×2), 324 (×2), 331 (×2), 342 (×2), 362 (×2), 371 (×2), 375 (×2), 414 (×2), 441 (×2), 445 (×2), 473 (×2), 477 (×2), 498 (×2), 501 (×2), 504 (×2), 525 (×2), 537 (×2).", "Along (0, 0, ζ), ζ = 0: as above; ζ = 1/4*: 50, 53, 101, 106, 108, 124, 135, 138, 142, 145, 151, 172, 186, 196, 202, 205, 222, 233, 244, 244, 267, 276, 279, 287, 295, 298, 303, 313, 315, 323, 327, 334, 341, 347, 351, 357, 357, 361, 385, 402, 408, 411, 424, 440, 442, 469, 470, 474, 477, 486, 497, 499, 505, 509, 511, 515, 516, 521, 535, 540; ζ = 1/2: 91 (×2), 94 (×2), 111 (×2), 125 (×2), 141 (×2), 178 (×2), 179 (×2), 233 (×2), 236 (×2), 252 (×2), 252 (×2), 282 (×2), 296 (×2), 305 (×2), 316 (×2), 321 (×2), 351 (×2), 354 (×2), 367 (×2), 388 (×2), 412 (×2), 439 (×2), 468 (×2), 476 (×2), 477 (×2), 480 (×2), 510 (×2), 514 (×2), 527 (×2), 539 (×2)."]}, "run_times": {"this_calculation": ["PBEsol single point (20 atoms, 36 k-points, spin-polarised): 13 s on 4 vCPUs (Intel Xeon 6975P-C).", "PBEsol single point (20 atoms, 420 k-points, spin-polarised): 6 s on one H100 GPU.", "PBEsol single point, 81 runs (spin-polarised): from 63 s (20 atoms, 512 k-points) to 17 min (40 atoms, 256 k-points) on 16 vCPUs, summing to 11 h.", "PBEsol relaxation (20 atoms, 180 k-points, spin-polarised, 7 steps): 9.3 min on 4 vCPUs (Intel Xeon Platinum 8175M).", "phonopy, phonon spectrum and thermal properties from given force constants (20 atoms): 3 s on 4 vCPUs (AMD EPYC).", "phonopy, phonon dispersion from given force constants (20 atoms): 2 s on 4 vCPUs (AMD EPYC).", "Together these used 177 vCPU-hours and 6 s of an H100."]}}